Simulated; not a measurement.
{"formula": "Li3TaSeS3", "space_group": "R3m", "property": "relaxed structure and formation energy", "method": {"name": "r²SCAN+rVV10", "program": "dft"}, "notes": ["A learned potential took the relaxation's first steps, and DFT finished it. No distortion of lower symmetry was looked for, except any that an order of spins or orbitals brings, so the crystal may be unstable against one.", "The values with spin–orbit coupling rest on a further run, with no atom moved. All the others leave it out.", "The hull is built from a list of measured and predicted phases of these elements, in the same method. Most of those were relaxed by a learned potential and then loosely by DFT, which in a few left the potential's cell as it was.", "In our tests the cohesive energies of 22 transition metals missed by 0.4 eV per atom on average, and a compound carries its elements' errors in proportion.", "The formation energy is relative to bcc Li, bcc Ta, trigonal Se and orthorhombic S₈.", "Our list of phases has no other structure of this formula, so none was compared.", "The gap in r²SCAN+rVV10 is typically 20 to 30% too narrow, by our tests."], "structure": {"cell": {"a": 8.664, "c": 10.182}, "sites": [["Li", "9b", 0.1638, 0.8362, 0], ["Ta", "3a", 0, 0, 0.1698], ["Se", "3a", 0, 0, 0.4052], ["S", "9b", 0.1913, 0.8087, 0.7601]], "relaxed_in": "r²SCAN+rVV10", "before_relaxation": {"source": "a calculated one from the Open Quantum Materials Database", "space_group": "R3m", "cell": {"a": 8.572, "c": 10.356}, "sites": [["Li", "9b", 0.1632, 0.8368, 0], ["Ta", "3a", 0, 0, 0.1719], ["Se", "3a", 0, 0, 0.4047], ["S", "9b", 0.189, 0.811, 0.7627]]}}, "values": {"formation_energy_eV_per_atom": -1.253, "energy_above_hull_meV_per_atom": 87, "cohesive_energy_eV_per_atom": 4.39, "band_gap_eV": 3.33, "gap_is_direct": false, "least_direct_gap_eV": 3.6, "density_g_per_cm3": 2.84, "volume_Å3_per_atom": 27.58, "magnetic_order": "none", "formation_energy_with_spin_orbit_eV_per_atom": -1.252, "band_gap_with_spin_orbit_eV": 3.27, "least_direct_gap_with_spin_orbit_eV": 3.56, "dimensions_of_bonding": 3, "is_polar": true, "nearest_neighbours_Å": {"Ta–S": 2.27, "Ta–Se": 2.4, "Li–S": 2.48}, "neighbours": {"Li": "3 S (1 at 2.48 and 2 at 2.50 Å) and 1 Se at 2.65 Å [LiS₃Se tetrahedron, angles 95 to 118°]", "Ta": "3 S at 2.27 Å and 1 Se at 2.40 Å [TaS₃Se tetrahedron]", "Se": "1 Ta at 2.40 Å and 3 Li at 2.65 Å", "S": "1 Ta at 2.27 Å and 3 Li (1 at 2.48 and 2 at 2.50 Å)"}, "shortest_distances_of_other_pairs_Å": {"Li–Ta": 3.01}, "lowest_mixture_of_other_formulas": [{"formula": "Li3TaS4", "space_group": "I-43m", "share_of_atoms": 0.75, "formation_energy_eV_per_atom": -1.393, "structure_is_by_analogy": true}, {"formula": "Li3TaSe4", "space_group": "C2/c", "share_of_atoms": 0.25, "formation_energy_eV_per_atom": -1.181, "structure_is_by_analogy": true}], "energy_above_that_mixture_meV_per_atom": 87}, "notes_on_the_results": {"notes": ["Through its 1 Se and 3 S, Li shares edges with 2 Ta, and corners with 8 Li (Li–S/Se–Li 113 to 117°). Through its 1 Se and 3 S, Ta shares edges with 6 Li.", "No moments survive from a start with parallel spins.", "The band gap is indirect, from the zone-boundary point k = (0.5, 0.5, 0) to the zone-boundary point k = (0.5, 0, 0.5). The least direct gap lies at the zone-boundary point k = (0.5, 0, 0.5). Here k is in the reciprocal axes of the conventional cell."], "on_the_method": {"known_error": "On compounds with a large volume per atom in our tests, it missed measured formation enthalpies by 0.06 eV per atom and volumes by 1.7% on average. Its competing phases and elements may have used any of our builds. Put on one zero, their energies agreed within 0.13 meV per atom in nine of ten, but about one magnetic run in fifty ended in another state."}}, "run_times": {"relaxation_and_ground_state": ["The learned potential PET-MAD, first guess at the structure, which DFT may not use (8 atoms): 9 s on 4 vCPUs (AMD EPYC).", "r²SCAN+rVV10 single point, 3 runs (8 atoms): from 6 s (32 k-points) to 12 s (54 k-points, spin-polarised) on 4 vCPUs (Intel Xeon), summing to 28 s.", "r²SCAN+rVV10 relaxation (8 atoms, 54 k-points, 7 steps): 18 s on 4 vCPUs (Intel Xeon).", "r²SCAN+rVV10 single point with band energies, 2 runs (8 atoms, 54 k-points): 8 s (bands at 18 k-points) and 12 s (bands at 35 k-points) on 4 vCPUs (Intel Xeon).", "r²SCAN+rVV10+SOC single point with band energies (8 atoms, 32 k-points, bands at 8 k-points): 7 s on 16 vCPUs (Intel Xeon).", "Together these used 6.9 vCPU-minutes."]}}